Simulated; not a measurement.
{"formula": "Sr2CaWO6", "space_group": "P2_1/c", "property": "an insulator's gap by self-consistent GW, the same whatever the starting functional", "method": {"name": "QSGW, starting from the crystal as relaxed in r²SCAN", "program": "VASP 6.6.1; our DFT code", "as_run": ["QSGW, by VASP on top of our DFT code's G₀W₀, on the structure that r²SCAN relaxed in our DFT code, without spin–orbit coupling or phonons. Starting from HSE06, the levels and orbitals are iterated in both G and the screening."], "by_quantity": ["band gap, least direct gap: QSGW"], "in_general": "Quasiparticle self-consistent GW iterates the levels and orbitals until they reproduce themselves, so it doesn't depend on the starting functional. Its screening lacks the attraction between electrons and holes and is too weak, so its gaps were 0.55 eV wider than measured ones on average over 154 crystals (Großmann and colleagues, 2025). Spin–orbit coupling and phonons, which both narrow gaps, are left out. Our DFT code calculates the first step and VASP the further cycles. Our own scripts extrapolate the first step in plane waves and k-points, add the cycles' change, corrected for their coarse mesh, and interpolate onto denser bands."}, "notes": ["QSGW, by VASP on top of our DFT code's G₀W₀, on the structure that r²SCAN relaxed in our DFT code, without spin–orbit coupling or phonons. Starting from HSE06, the levels and orbitals are iterated in both G and the screening."], "structure": {"cell": {"a": 5.759, "b": 5.876, "c": 10.026, "beta": 125.22}, "sites": [["Sr", "4e", 0.2391, 0.0426, 0.7485], ["Ca", "2a", 0, 0, 0], ["W", "2d", 0.5, 0, 0.5], ["O", "4e", 0.1918, 0.1874, 0.4602], ["O", "4e", 0.2691, 0.7325, 0.4524], ["O", "4e", 0.3557, 0.0271, 0.2733]], "relaxed_in": "r²SCAN", "starting_structure": "a measured one from the Crystallography Open Database"}, "values": {"band_gap_by_QSGW_in_eV": 6.42, "least_direct_gap_by_QSGW_in_eV": 6.45}, "notes_on_the_results": {"notes": ["Band gap by QSGW: 6.42 eV, indirect, from the zone-boundary point k = (0.5, 0, −1) to Γ. The least direct gap is 6.45 eV, at Γ. Other k-points, in another valley or along a flat band, lie so near an edge in energy that whether the gap is direct is too close to tell. Taken at face value, the valence band is about as high at the zone-boundary point k = (0, 0.5, 0.5) as at the zone-boundary point k = (0.5, 0, −1). Here k is in the reciprocal axes of the conventional cell.", "Between the two edge states HSE06 gives a gap of 4.65 eV, one step of GW from it gives 5.59 and QSGW gives 6.42.", "Spin–orbit coupling narrows r²SCAN's gap by 0.05 eV, which isn't included."], "on_the_method": {"caveats": ["The numerical error is about ±0.16 eV, its largest part from interpolating between the mesh's k-points."], "uncertainty_of_the_calculation": {"band gap": "0.16 eV"}}}, "run_times": {"this_calculation": ["Our DFT code, G₀W₀@HSE06 quasiparticle energies with their ground state (20 atoms, 8 k-points, 709 bands, 100 eV screening cutoff): 67 s on 4 vCPUs (AMD EPYC).", "Our DFT code, G₀W₀@HSE06 quasiparticle energies with their ground state (20 atoms, 24 k-points, 709 bands, 100 eV screening cutoff): 1.9 min on 16 vCPUs (AMD EPYC).", "Our DFT code, G₀W₀@r²SCAN quasiparticle energies with their ground state, 3 runs (20 atoms, 2 k-points): from 10 s (709 bands, 100 eV screening cutoff) to 40 s (1,428 bands, 165 eV screening cutoff) on 4 vCPUs (AMD EPYC), summing to 71 s.", "Our DFT code, G₀W₀@r²SCAN quasiparticle energies with their ground state (20 atoms, 2 k-points, 2,733 bands, 260 eV screening cutoff): 44 s on 16 vCPUs (AMD EPYC).", "Our DFT code, r²SCAN single point with band energies, 2 runs (20 atoms, 36 k-points): 8 s (bands at 1 k-point) and 9 s (bands at 8 k-points) on 4 vCPUs (AMD EPYC).", "Our DFT code, r²SCAN+SOC single point with band energies (20 atoms, 36 k-points, with a search for the band edges over many further k-points): 18 s on 16 vCPUs (AMD EPYC)."]}}